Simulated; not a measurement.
{"formula": "GeO2", "space_group": "P4_2/mnm", "property": "the elastic constants, and the bulk, shear and Young's moduli", "method": {"name": "small strains, starting from the crystal as relaxed in SCAN", "program": "VASP 6.6.1", "run_in": "SCAN", "as_run": ["VASP strained the relaxed crystal, in SCAN."], "by_quantity": ["bulk modulus: SCAN, Hill's mean"], "in_general": "The cell is strained slightly along each independent direction, its atoms are relaxed, and the elastic constants are read from the stresses, in the ground state's own method and magnetic order. The moduli are Hill's means for a dense polycrystal at 0 K. They say how a perfect crystal gives at first, and nothing of when it yields or breaks. Our DFT code, VASP or ABINIT gives the forces and stresses, and our own scripts fit the constants to them. Outside our DFT code they also relax the atoms, and they correct VASP's stress for its cutoff."}, "notes": ["VASP strained the relaxed crystal, in SCAN."], "structure": {"cell": {"a": 4.416, "c": 2.875}, "sites": [["Ge", "2a", 0, 0, 0], ["O", "4f", 0.3062, 0.3062, 0]], "relaxed_in": "SCAN", "starting_structure": "a measured one from the Crystallography Open Database"}, "values": {"bulk_modulus_in_GPa": 244, "shear_modulus_in_GPa": 147, "Young's_modulus_in_GPa": 367}, "notes_on_the_results": {"notes": ["Elastic constants in GPa (atoms relaxed under strains of about 1%, x along a and y in the plane of a and b): C₁₁ = 319, C₁₂ = 178, C₁₃ = 173, C₃₃ = 577, C₄₄ = 157, C₆₆ = 258.", "A polycrystal, by Hill's mean: bulk modulus 244 GPa, shear modulus 147 GPa, Young's modulus 367 GPa, Poisson's ratio 0.25."]}, "run_times": {"this_calculation": ["The learned potential PET-OMat, finite-difference Hessian to precondition DFT's relaxation, 4 runs (6 atoms): 8 to 9 s each on 4 vCPUs (AMD EPYC), summing to 34 s.", "VASP, SCAN relaxation in a fixed cell for the elastic constants, 4 runs (6 atoms, 300 k-points): from 2.0 min (2 steps) to 4.3 min (4 steps) on 16 vCPUs (AMD EPYC), summing to 14 min.", "Together these used 3.9 vCPU-hours."]}}